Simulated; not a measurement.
{"formula": "Li2B3O4F3", "space_group": "P2_12_12_1", "property": "elastic stiffness", "method": {"name": "r²SCAN, from the stresses under strains of about 1% with the atoms relaxed, at 0 K", "program": "dft", "known_error": "In our tests of r²SCAN on semiconductors and insulators without moments, the bulk modulus was typically 6% from the measured one (167 crystals), and the shear modulus 4%, mostly too high (57)."}, "notes": ["The constants are the independent ones, in Voigt's notation, with x along a and y in the plane of a and b.", "The first three moduli are a polycrystal's, as Hill's means of Reuss's and Voigt's bounds, and they give the sound speeds and the Debye temperature. The hydrostatic bulk modulus is a single crystal's, in the limit of zero pressure. The minimum conductivity is Cahill's estimate of what vibrations alone would carry in the same solid fully disordered, at high temperature, and isn't the crystal's.", "An elastically stable crystal can still have unstable vibrations.", "The remaining notes are on the crystal's structure and ground state.", "The gap in r²SCAN is typically 20 to 30% too narrow, by our tests."], "caution": "Some of these results are doubtful; see the notes after them.", "values": {"bulk_modulus_GPa": 34.2, "shear_modulus_GPa": 19.2, "young_modulus_GPa": 48.6, "poisson_ratio": 0.26, "elastically_stable": true, "elastic_constants_GPa": {"C11": 32.1, "C12": 13.9, "C13": 10.5, "C22": 138, "C23": 49.2, "C33": 65.2, "C44": 33.1, "C55": 15.1, "C66": 9.3}, "density_g_per_cm3": 2.13, "hydrostatic_bulk_modulus_GPa": 26.0, "bulk_modulus_bounds_GPa": [26.0, 42.5], "shear_modulus_bounds_GPa": [16.2, 22.3], "universal_anisotropy_index": 2.5, "bulk_over_shear_modulus": 1.78, "young_moduli_along_x_y_z_GPa": [30.1, 99.4, 46.6], "linear_compressibilities_along_x_y_z_per_TPa": [27.4, 0.81, 10.3], "longitudinal_sound_speed_km_per_s": 5.3, "transverse_sound_speed_km_per_s": 3.0, "mean_sound_speed_km_per_s": 3.34, "debye_temperature_K": 449, "minimum_lattice_thermal_conductivity_W_per_m_K": 1.3}, "structure": {"cell": {"a": 4.848, "b": 8.741, "c": 12.287}, "sites": [["Li", "4a", 0.0856, 0.1457, 0.1031], ["Li", "4a", 0.1697, 0.208, 0.5706], ["B", "4a", 0.0181, 0.921, 0.2689], ["B", "4a", 0.0877, 0.1809, 0.3401], ["B", "4a", 0.0934, 0.4684, 0.0381], ["O", "4a", 0.0296, 0.626, 0.0582], ["O", "4a", 0.0441, 0.3662, 0.1293], ["O", "4a", 0.0445, 0.8271, 0.1812], ["O", "4a", 0.0584, 0.0736, 0.2511], ["F", "4a", 0.0651, 0.9163, 0.5537], ["F", "4a", 0.126, 0.5477, 0.5046], ["F", "4a", 0.1208, 0.7915, 0.854]], "relaxed_in": "r²SCAN", "starting_structure": "a calculated one from the Materials Project"}, "ground_state": {"method": "r²SCAN", "program": "dft", "energy_above_hull_meV_per_atom": 0, "magnetic_order": "none"}, "notes_on_the_results": {"notes": ["The crystal is so anisotropic that its polycrystal's moduli are only a rough guide."]}, "run_times": {"this_property": ["r²SCAN relaxation in a fixed cell for the elastic constants, 7 runs (48 atoms, 36 k-points): from 33 s (5 steps) to 1.9 min (6 steps) on 16 vCPUs, summing to 6.7 min."]}}